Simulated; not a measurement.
{"material": "PtSn₄", "family": "alloyed compounds of solder joints and wire bonds", "design": {"compound": "PtSn4", "pad_additive": "none", "pad_percent": 30, "solder_additive": "none", "solder_percent": 10}, "formula": "PtSn4", "started_from": "a measured structure of the plain compound (Zeitschrift für Metallkunde 41, 298, 1950; Crystallography Open Database 1522862)", "space_group_of_that_start": "Ccce", "method": "r²SCAN, at 0 K, with the cell and atoms relaxed and without spin–orbit coupling", "check_against_measurements": {"summary": "For plain compounds the change of volume passed its check against diffraction, where differences between two missed by 1.6 percentage points (root mean square, 106 crystals), or 2.1 for those of Fe and Co (19). So did an additive's effect on it in alloys without Fe or Co, missing by 0.8 in 10 series. The heat was compared with calorimetry on 52 crystals, and on 11 additions, whose effects it missed by 3.7 kJ for each mole of atoms, against a bar of 2.5, and the energy above rivals is unchecked.", "properties": {"change of volume": {"bar": "missed, with an error in an additive's effect of 1.01 percentage points in alloys with Fe or Co, the only ones that missed, against a bar of 1 and 1.7 for predicting no change", "least_change_taken_as_resolved": "2.2 percentage points"}, "heat of reaction": {"bar": "missed, with an error in a change of 11 kJ for each mole of atoms, against a bar of 8 and 27 for predicting no change", "least_change_taken_as_resolved": "11.1 kJ/mol of atoms"}}}, "warnings": "The compound is in the lowest of the ordered structures that were tried, which isn't always the one that is known, and it may form only when hot or under pressure. Most measured compounds of Cu, Ni, Fe and Co give out more heat than is calculated, so a positive heat needn't mean that one doesn't form. The rivals are the elements and a list of binary compounds, calculated in the same way, with no solid solutions or ternary compounds. Phonons aren't tested.", "volume_change_on_forming_from_the_solid_elements_percent": -4.62, "heat_of_formation_kJ_per_mole_of_atoms": -30.98, "energy_above_its_rivals_kJ_per_mole_of_atoms": -0.75, "rivals_lowest_mixture_by_shares_of_the_atoms": {"Sn": 0.4, "PtSn2": 0.6}, "largest_move_of_an_atom_on_relaxing_angstrom": 0.06, "largest_strain_of_the_cells_shape_percent": 0.3, "passes_the_test_of_stability": true, "test_of_stability": "On relaxing, no atom moves by over 0.6 Å and the cell's shape strains by at most 12%. The crystal also lies at most 5 kJ for each mole of atoms above its rivals, or, if the compound without additives already lies above its own rivals, at most 5 kJ more than that.", "volume_cubic_angstrom_per_atom": 23.948, "density_g_per_cm3": 9.29, "structure_before_relaxing": {"cell_angstrom": [[3.213, -5.6905, 0.0], [3.213, 5.6905, 0.0], [0.0, 0.0, 6.397]], "symbols": ["Pt", "Pt", "Sn", "Sn", "Sn", "Sn", "Sn", "Sn", "Sn", "Sn"], "fractional_positions": [[0.5, 0.5, 0.0], [-0.0, 0.0, 0.5], [0.798, 0.548, 0.327], [0.702, 0.952, 0.173], [0.202, 0.452, 0.327], [0.298, 0.048, 0.173], [0.548, 0.798, 0.673], [0.952, 0.702, 0.827], [0.452, 0.202, 0.673], [0.048, 0.298, 0.827]]}, "structure_after_relaxing": {"cell_angstrom": [[3.2338, -5.7507, 0.0], [3.2338, 5.7507, 0.0], [0.0, 0.0, 6.4387]], "symbols": ["Pt", "Pt", "Sn", "Sn", "Sn", "Sn", "Sn", "Sn", "Sn", "Sn"], "fractional_positions": [[0.5, 0.5, 0.0], [-0.0, 0.0, 0.5], [0.79356, 0.54182, 0.3348], [0.70644, 0.95818, 0.1652], [0.20644, 0.45818, 0.3348], [0.29356, 0.04182, 0.1652], [0.54182, 0.79356, 0.6652], [0.95818, 0.70644, 0.8348], [0.45818, 0.20644, 0.6652], [0.04182, 0.29356, 0.8348]]}, "unused_percentage": "Where the design's additive is \"none\", nothing is added, and the percentage beside it has no effect.", "run_times": ["r²SCAN relaxation of the cell, 2 runs (10 atoms): 21 to 41 s each on 16 vCPUs (AMD EPYC).", "r²SCAN bands in the DFT code (10 atoms): 16 s on 16 vCPUs (Intel Xeon)."]}